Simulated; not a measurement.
{"formula": "CrTa2Se6", "space_group": "C2/m", "property": "magnetocrystalline anisotropy and orbital moments", "method": {"name": "r²SCAN with spin–orbit coupling, in the projected form, by second variation, summed by tetrahedra", "program": "dft", "known_error": "On 20 ferromagnetic metals in our tests, given their measured structures and orders, it had the measured easy direction for 16 and the anisotropy constant within a factor of two for 10, but another order can reverse its sign. r²SCAN has no unique form for spins that can tilt. On 60 random magnets with small cells, in the DFT code but with smearing, older PAW data and coarser k-meshes, the spin–orbit part in its multicollinear form, which we trust less, differed from the projected form's by a median of 21%, and had the other sign for 6. In the projected form, second variation came within 10% of self-consistent runs for 56 of the 58 of those that had both."}, "notes": ["These values belong to the calculated collinear order, which may well not be the real one, and another order would have others.", "With so heavy an element, second variation can be a third off a self-consistent result.", "The anisotropy is for 0 K, and includes the dipolar energy. We haven't tested the orbital moments against measurements.", "An element's sites are numbered as they come in the structure.", "The remaining notes are on the crystal's structure and ground state.", "Without a U, r²SCAN+rVV10 can turn an insulating sulfide or selenide with moments into a metal, as r²SCAN did GaV₄S₈ in our tests, though most such metals had no gap in HSE06 either.", "r²SCAN+rVV10 can give a metal moments that are too large, or that the real one lacks, and can choose the wrong order."], "caution": "The crystal's structure or ground state is in some doubt; see the notes after the results.", "structure": {"cell": {"a": 16.171, "b": 3.521, "c": 7.575, "beta": 108.74}, "sites": [["Cr", "2a", 0, 0, 0], ["Ta", "4i", 0.341, 0, 0.6736], ["Se", "4i", 0.1646, 0, 0.082], ["Se", "4i", 0.1677, 0, 0.5831], ["Se", "4i", 0.4962, 0, 0.2376]], "relaxed_in": "r²SCAN+rVV10", "starting_structure": "a calculated one from the Alexandria database"}, "values": {"anisotropy_constant_MJ_per_m3": 0.38, "anisotropy_energy_meV_per_magnetic_atom": 0.49, "easy_axis": "[0.39 0 1]", "hard_axis": "b", "direction_is_clear_of_the_k_point_error": true, "spin_magnetisation_T": 0.15, "orbital_moments_μB": {"spins along [0.39 0 1]": {"Cr": 0.0, "Ta": -0.017, "Se3": 0.001}, "spins along [2 0 −3]": {"Cr": 0.011, "Ta": -0.016, "Se3": 0.002}}}, "ground_state": {"method": "r²SCAN+rVV10", "program": "dft", "energy_above_hull_meV_per_atom": 10, "magnetic_order": "ferromagnetic", "kind_of_order_is_decided_in_this_method": false}, "notes_on_the_results": {"notes": ["Spin–orbit coupling is added to the collinear state by second variation. In r²SCAN the spin moments within atomic spheres are Cr 2.70, Ta −0.06, Se3 −0.04 μB.", "The easiest direction is [0.39 0 1]. Spins along [2 0 −3] cost 0.49 meV per magnetic atom more, and along b, the hardest, 0.52. The barrier between the first two is K = 0.384 MJ/m³, to within about 0.040 from the k-points and how they are summed.", "In meV per magnetic atom, the energy along [2 0 −3] less that along [0.39 0 1] is made of +0.48 from spin–orbit coupling in second variation with smearing, +0.01 from removing the smearing and +0.00 from the dipolar fields between the atoms (without a sample's shape). Half the change in each element's spin–orbit energy is Cr −0.03, Ta +0.57, Se −0.05. That splits what two elements cause together equally between them, and would add up to the first part if second order were exact.", "Orbital moments are means over a site's atoms, projected on orthogonalised (Löwdin) atomic orbitals, in second variation, and positive where parallel to the atom's spin.", "The anisotropy field 2|K|/M would be 6.6 T and the hardness 4.72, but no field, magnetic hardness or energy product is given as a value where μ₀M is under 0.2 T.", "The dipolar part is summed over the spin density of the run without spin–orbit coupling. It leaves out each atom's field on itself, taking an atom to be all the points that lie nearest to it.", "In its projected form, r²SCAN sees the spin density only along the direction that is being tested, so a tilt of the spins away from that direction has no exchange field.", "The finest k-mesh has 1,800 points. The directions' energies are summed on it by tetrahedra, which have no smearing but converge more slowly with the k-mesh. The density, the spin and orbital moments and the elements' shares have a Gaussian smearing of 0.1 eV. The PAW data and the cutoff, of 528 eV, are the defaults of the DFT code.", "The remaining notes are on the crystal's structure and ground state.", "The magnetic order is undecided, since the lowest states are too close to rank with confidence."]}, "run_times": {"this_property": ["r²SCAN single point (9 atoms, 225 k-points, spin-polarised): 29 s on 8 vCPUs (Intel Xeon).", "NumPy and SciPy, dipolar sum over the spin density: 5 s on 8 vCPUs (Intel Xeon).", "r²SCAN single point with force-theorem magnetic anisotropy, continued from the converged state (9 atoms, 225 k-points, 1,800-point k-mesh for the non-self-consistent bands, spin-polarised): 4.3 min on 8 vCPUs (Intel Xeon).", "Together these used 39 vCPU-minutes."]}}